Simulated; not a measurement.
{"formula": "Sc2CoZnC", "space_group": "P4/mmm", "property": "plasma frequency and Fermi velocity", "method": {"name": "r²SCAN", "program": "The DFT code and BoltzTraP2 26.3.1", "known_error": "In our tests on 28 metals, its plasma frequencies missed the measured ones by 13% in the median and were mostly too high, most of all in the magnets Fe and FeSn, at 1.7 and 2.6 times the measured."}, "notes": ["BoltzTraP2 interpolated the bands from 144 irreducible k-points. The sums over the Fermi surface are at 300 K, without spin–orbit coupling. The plasma frequency is Drude's, unscreened. All electrons are taken to have one mean free path λ, which isn't calculated. Correlations that make electrons heavier are left out.", "These are the figures of the magnetic order that is given, and can change much with that order.", "The remaining notes are on the crystal's structure and ground state.", "r²SCAN puts the magnetic metals Cr, Fe and Co too low in energy beside many of their compounds, so one that has been made can seem unstable, most of all where that element is among its competing phases.", "r²SCAN can give a metal moments that are too large, or that the real one lacks, and can choose the wrong order."], "structure": {"cell": {"a": 4.57, "c": 3.601}, "sites": [["Sc", "2e", 0, 0.5, 0.5], ["Co", "1a", 0, 0, 0], ["Zn", "1c", 0.5, 0.5, 0], ["C", "1b", 0, 0, 0.5]], "relaxed_in": "r²SCAN", "starting_structure": "a calculated one from the Open Quantum Materials Database"}, "values": {"plasma_frequency_eV": 3.24, "rms_fermi_velocity_1e5_m_per_s": 3.61, "resistivity_times_mean_free_path_1e-16_ohm_m2": 17.7, "lowest_plasma_frequency_eV": 3.01, "highest_plasma_frequency_eV": 3.35, "resistivity_times_mean_free_path_along_best_axis_1e-16_ohm_m2": 16.7, "resistivity_times_mean_free_path_along_worst_axis_1e-16_ohm_m2": 20.2}, "ground_state": {"method": "r²SCAN", "program": "dft", "energy_above_hull_meV_per_atom": 51, "magnetic_order": "antiferromagnetic"}, "notes_on_the_results": {"notes": ["The plasma frequency is 3.35 eV in the ab plane and 3.01 along c, with a root mean square of 3.24. On their own k-mesh, these sums have 0.46 states per eV and atom at the Fermi level.", "The resistivity times λ is 16.7 × 10⁻¹⁶ Ω m² in the ab plane and 20.2 along c, with a harmonic mean of 17.7."]}, "run_times": {"this_property": ["r²SCAN single point with band energies, 3 runs (10 atoms, 576 k-points, spin-polarised): from 13 s (bands at 60 k-points) to 27 s (bands at 320 k-points) on 16 vCPUs (AMD EPYC), summing to 59 s.", "BoltzTraP2, band interpolation and Boltzmann transport, 2 runs (10 atoms, 14 bands): 3 s (60 irreducible k-points) and 3 s (144 irreducible k-points) on 4 vCPUs (AMD EPYC).", "Together these used 16 vCPU-minutes."]}}